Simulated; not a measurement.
{"formula": "Ba2Ir2Sn", "space_group": "C2/c", "property": "optical response and colour of a metal", "method": {"name": "r²SCAN", "program": "dft", "known_error": "In our tests on 21 metals, its reflectance near 633 nm missed the measured one by 4 percentage points in the median, but by 19 to 28 in copper, TiN and AuAl₂, and in an earlier test by 38 in VN."}, "notes": ["The spectrum is that of independent particles, without local fields or spin–orbit coupling. The free electrons' damping isn't calculated, but taken as 0.1 eV. The transitions between bands are smeared by 0.1 eV, and their lifetimes, which would smooth peaks and dips, are left out.", "A reflectance is a flat surface's at normal incidence, and the colour is that of its mirror reflection in daylight. They and ε are means over polarisations. The film is free-standing and has that mean ε, and the sunlight is AM1.5G. The sphere is far smaller than the wavelength, and a value for a range is a mean over photon energy. The dip is the lowest clear local minimum from 390 to 750 nm, and its place is only rough."], "caution": "Some of these results are doubtful; see the notes after them.", "structure": {"cell": {"a": 10.336, "b": 6.524, "c": 8.2, "beta": 101.9}, "sites": [["Ba", "8f", 0.144, 0.1331, 0.1384], ["Ir", "8f", 0.1463, 0.3461, 0.5071], ["Sn", "4e", 0, 0.583, 0.25]], "relaxed_in": "r²SCAN", "starting_structure": "a calculated one from the Alexandria database"}, "values": {"unscreened_plasma_energy_of_free_electrons_eV": null, "polarisation_of_plasmon_and_onset": "none, as they are those of the mean ε", "lowest_plasmon_eV": null, "interband_onset_eV": null, "reflectance_percent": {"450 nm": 45, "550 nm": 48, "633 nm": 50, "650 nm": 50}, "permittivity_at_633_nm": {"ε1": 6.5, "ε2": 20}, "dip_in_reflectance": {"wavelength_nm": 420, "reflectance_percent": 43}, "interband_ε2": {"0.5 eV": 30, "0.75 eV": 20, "1 eV": 18, "1.25 eV": 20, "1.5 eV": 17, "2 eV": 19, "3 eV": 13, "5 eV": 6.2}, "colour_CIELAB": {"L*": 75, "a*": 0, "b*": 3, "C*": 3}, "sunlight_absorbed_by_an_opaque_piece_percent": 52, "daylight_through_a_10_nm_film_percent": 26, "width_of_hyperbolic_range_eV": 0.0, "absorption_of_a_small_sphere_in_water_um2_per_um3": {"400 to 700 nm": 13, "700 to 1350 nm": 4.2}, "mean_interband_ε2_from_800_to_2500_nm": 20}, "ground_state": {"method": "r²SCAN", "program": "dft", "energy_above_hull_meV_per_atom": 98, "magnetic_order": "none"}, "notes_on_the_results": {"notes": ["In this method it is a semimetal, whose few free carriers depend on how the Fermi level is smeared. Their plasma energy comes out about 1.3 eV (1.7 at 20° from a, 1.1 along b and 0.8 at 32° from c), which is too rough to count as a value, and the plasmon gets none either.", "The mean ε₂ of the transitions between bands is already over 1 at 0.3 eV, the lowest energy that is looked at, so no onset is given.", "At 633 nm, by axis, ε is −0.19 + 22i at 28° from a, 9.3 + 22i at 40° from c and 10 + 15i along b. Depending on the polarisation, the reflectance runs from 44 to 55%, a contrast of 11 points.", "The absorption of a small sphere of it in water has no strong, clear peak between 0.5 and 5 eV, but rises to 70 μm² per μm³ by 5 eV. The sphere's plasmon needs ε₁ near −3.5 and a small ε₂.", "From 2.27 eV to 3.80 eV, ε₁ is negative for one polarisation and positive for another, and that is the widest of several such stretches. But to count as hyperbolic it has to be larger in size than ε₂ in both, and no such range is 0.05 eV wide. Within that stretch it comes nearest at 2.72 eV, where ε is −2.9 + 14i at 33° from a and 5.4 + 12i along b.", "The remaining notes are on the crystal's structure and ground state.", "Spin–orbit coupling takes the ground state's density of states at the Fermi level from 0.21 to 0.15 per eV per atom."]}, "run_times": {"this_property": ["r²SCAN single point with independent-particle optics (10 atoms, 245 k-points, 184 bands, k·p interpolation between the k-points): 90 s on 16 vCPUs (AMD EPYC)."]}}